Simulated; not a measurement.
{"formula": "La3Ga4Si2", "space_group": "C2/m", "property": "Bader charges", "method": {"name": "r²SCAN, with Bader's analysis of the density", "program": "our DFT code", "known_error": "In our tests on over 100 crystals, our DFT code's and VASP's mean charges of an element differed by 0.01 e in the median, and by about 0.3 e at most, in perchlorates, where our DFT code's match a calculation with all the electrons."}, "notes": ["A Bader charge is not an oxidation state: in a salt it's usually smaller, and in an alloy it also counts how the atoms share the space.", "Our own script averages the atoms' charges, and gives any maximum of the density on a bond between two like atoms of a non-metal or metalloid to those atoms.", "Electrons between the atoms, as in an electride, count as an atom's unless the density has a maximum there."], "values": {"mean_charges_e": {"La": 1.4, "Ga": -0.6, "Si": -0.91}, "mean_basin_volumes_Å3": {"La": 23.8, "Ga": 21.7, "Si": 24.0}}, "structure": {"cell": {"a": 11.555, "b": 4.207, "c": 8.548, "beta": 97.33}, "sites": [["La", "2a", 0, 0, 0], ["La", "4i", 0.3323, 0, 0.335], ["Ga", "4i", 0.0517, 0, 0.3839], ["Ga", "4i", 0.2762, 0, 0.9429], ["Si", "4i", 0.3873, 0, 0.7217]], "relaxed_in": "r²SCAN", "starting_structure": "a calculated one from the Alexandria database"}, "ground_state": {"method": "r²SCAN", "program": "our DFT code", "energy_above_hull_meV_per_atom": 0, "magnetic_order": "none"}, "run_times": {"this_property": ["Our DFT code, r²SCAN single point with Bader charges (9 atoms, 480 k-points): 14 s on 16 vCPUs (AMD EPYC)."]}}